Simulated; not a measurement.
{"formula": "Ca2Au3Al5", "space_group": "Cmc2_1", "property": "electric field gradients and quadrupole couplings", "method": {"name": "r²SCAN", "program": "dft", "known_error": "These runs use's own PAW data, which differ from the ground state's."}, "notes": ["The gradients are for atoms at rest. Vzz is the tensor's principal value of largest size. A coupling is the size of eQVzz/h, for the isotope's tabulated quadrupole moment Q (Stone, IAEA, INDC(NDS)-0833, 2021). A site's number counts its element's sites in the structure's order.", "Spin–orbit coupling is left out, which can move the gradients at and beside Au. In our tests it moved some heavy elements' by next to nothing, and Bi's in Bi₂Se₃ by over half."], "caution": "Some of these results are doubtful; see the notes after them.", "structure": {"cell": {"a": 4.385, "b": 25.324, "c": 6.927}, "sites": [["Ca", "4a", 0, 0.0168, 0], ["Ca", "4a", 0, 0.3243, 0.038], ["Au", "4a", 0, 0.1089, 0.7447], ["Au", "4a", 0, 0.2732, 0.5554], ["Au", "4a", 0, 0.4483, 0.7852], ["Al", "4a", 0, 0.103, 0.3486], ["Al", "4a", 0, 0.2071, 0.8534], ["Al", "4a", 0, 0.2092, 0.251], ["Al", "4a", 0, 0.3759, 0.4994], ["Al", "4a", 0, 0.4454, 0.1735]], "relaxed_in": "r²SCAN", "starting_structure": "a calculated one from the Alexandria database"}, "values": {"sites": {"Ca1": {"Vzz_1e21_V_per_m2": 0.98, "asymmetry": 0.61, "isotope": "43Ca", "quadrupole_coupling_size_MHz": 0.969, "highest_NQR_line_MHz": 0.199}, "Ca2": {"Vzz_1e21_V_per_m2": 2.14, "asymmetry": 0.37, "isotope": "43Ca", "quadrupole_coupling_size_MHz": 2.11, "highest_NQR_line_MHz": 0.447}, "Au1": {"Vzz_1e21_V_per_m2": 25.3, "asymmetry": 0.02, "Vzz_axis": "at 88° to its shortest bond (to Al)", "isotope": "197Au", "quadrupole_coupling_size_MHz": 334, "highest_NQR_line_MHz": 167}, "Au2": {"Vzz_1e21_V_per_m2": -6.53, "asymmetry": 0.09, "Vzz_axis": "along a", "isotope": "197Au", "quadrupole_coupling_size_MHz": 86.4, "highest_NQR_line_MHz": 43.2}, "Au3": {"Vzz_1e21_V_per_m2": 12.0, "asymmetry": 0.05, "Vzz_axis": "towards a neighbouring Al", "isotope": "197Au", "quadrupole_coupling_size_MHz": 159, "highest_NQR_line_MHz": 79.5}, "Al1": {"Vzz_1e21_V_per_m2": 2.93, "asymmetry": 0.66, "isotope": "27Al", "quadrupole_coupling_size_MHz": 10.4, "highest_NQR_line_MHz": 2.91}, "Al2": {"Vzz_1e21_V_per_m2": -1.33, "asymmetry": 0.03, "isotope": "27Al", "quadrupole_coupling_size_MHz": 4.71, "highest_NQR_line_MHz": 1.41}, "Al3": {"Vzz_1e21_V_per_m2": -1.04, "asymmetry": 0.88, "isotope": "27Al", "quadrupole_coupling_size_MHz": 3.69, "highest_NQR_line_MHz": 0.995}, "Al4": {"Vzz_1e21_V_per_m2": -1.89, "asymmetry": 0.68, "isotope": "27Al", "quadrupole_coupling_size_MHz": 6.69, "highest_NQR_line_MHz": 1.86}, "Al5": {"Vzz_1e21_V_per_m2": 1.46, "asymmetry": 0.44, "isotope": "27Al", "quadrupole_coupling_size_MHz": 5.18, "highest_NQR_line_MHz": 1.5}}}, "ground_state": {"method": "r²SCAN", "program": "dft", "energy_above_hull_meV_per_atom": 39, "magnetic_order": "none"}, "notes_on_the_results": {"notes": ["By Löwdin's projections in the DFT code, Au1's d orbitals hold 9.55 electrons, and dxy + dx²−y² − (dxz + dyz)/2 − dz² is −0.04, with z along the axis of Vzz; Au2's d orbitals hold 9.51 electrons, and dxy + dx²−y² − (dxz + dyz)/2 − dz² is +0.03, with z along the axis of Vzz; Au3's d orbitals hold 9.56 electrons, and dxy + dx²−y² − (dxz + dyz)/2 − dz² is 0.00, with z along the axis of Vzz. These counts move charge from anions to cations, so they compare only between sites with like neighbours, and to about 0.03 electron. A positive imbalance makes Vzz more positive, but uneven p orbitals, which aren't counted, often outweigh it.", "The gradient at Au1, Au2 and Au3 is less sure than the known error says. Those of linear gold(I) were 11 to 38% too small, and those of square-planar gold(III) up to 1.9 mm/s off, most of all where the measured one is near zero.", "At Ca1, Ca2, Al1, Al2, Al3, Al4 and Al5, a coarser mesh of k-points may change the gradient by up to a quarter, or by 0.04 × 10²¹ V/m² where it is small.", "Where the asymmetry is near 1, Vzz's sign and axis say little.", "The remaining notes are on the crystal's structure and ground state.", "Another structure of this formula, one built by analogy with a form of La₂Au₃Al₅, in space group Ibam, lies 22 meV per atom below the crystal."]}, "run_times": {"this_property": ["r²SCAN single point with electric field gradients (20 atoms, 560 k-points): 4.8 min on 4 vCPUs (Intel Xeon).", "r²SCAN single point with electric field gradients on a coarser k-mesh as a check (20 atoms, 288 k-points): 73 s on 4 vCPUs (Intel Xeon).", "r²SCAN single point (20 atoms, 288 k-points): 28 s on 16 vCPUs (AMD EPYC).", "Together these used 32 vCPU-minutes."]}}